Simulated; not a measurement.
{"formula": "Ca2Cu3AuGa4", "space_group": "P-4m2", "property": "Mössbauer parameters", "of": {"nucleus": "197Au"}, "method": {"name": "r²SCAN", "program": "dft", "known_error": "Those of linear gold(I) were 11 to 38% too small, and those of square-planar gold(III) up to 1.9 mm/s off, most of all where the measured one is near zero."}, "notes": ["Spin–orbit coupling is left out, which can move the gradients at and beside Au. In our tests it moved some heavy elements' by next to nothing, and Bi's in Bi₂Se₃ by over half.", "The line was fitted to shifts from −1.47 to +2.45 mm/s, so one outside that range may be further off."], "values": {"sites": {"Au": {"isomer_shift_mm_per_s": null, "quadrupole_splitting_mm_per_s": 0.15, "Vzz_1e21_V_per_m2": 1.45, "asymmetry": 0, "Vzz_axis": "along c"}}}, "structure": {"cell": {"a": 4.185, "c": 10.31}, "sites": [["Ca", "2g", 0, 0.5, 0.2538], ["Cu", "1a", 0, 0, 0], ["Cu", "2g", 0, 0.5, 0.6284], ["Au", "1b", 0.5, 0.5, 0], ["Ga", "1c", 0.5, 0.5, 0.5], ["Ga", "1d", 0, 0, 0.5], ["Ga", "2g", 0, 0.5, 0.8616]], "relaxed_in": "r²SCAN", "starting_structure": "a calculated one from the Alexandria database"}, "ground_state": {"method": "r²SCAN", "program": "dft", "energy_above_hull_meV_per_atom": 55, "magnetic_order": "none"}, "notes_on_the_results": {"notes": ["The parameters are for atoms at rest. Velocities are for the γ ray of 77.3 keV. The splitting has the sign of eQVzz, for the ground level's tabulated quadrupole moment Q of +547 mb (Stone, IAEA, INDC(NDS)-0833, 2021).", "At Au the isomer shift comes out as +4.12 mm/s.", "At Au, a coarser mesh of k-points changes the quadrupole splitting by 0.02 mm/s.", "By Löwdin's projections in the DFT code, Au's d orbitals hold 9.57 electrons, and dxy + dx²−y² − (dxz + dyz)/2 − dz² is +0.01, with z along the axis of Vzz. These counts move charge from anions to cations, so they compare only between sites with like neighbours, and to about 0.03 electron. A positive imbalance makes Vzz more positive, but uneven p orbitals, which aren't counted, often outweigh it.", "The isomer shift is against a source in Pt, from the density at the nucleus by a straight line that is fitted to the measured shifts of 12 sites. It misses those by nearly a fifth of their range, so the shift isn't given as a value."]}, "run_times": {"this_property": ["r²SCAN single point with electric field gradients (10 atoms, 2,250 k-points): 3.2 min on 4 vCPUs (Intel Xeon).", "r²SCAN single point with electric field gradients on a coarser k-mesh as a check (10 atoms, 1,024 k-points): 40 s on 4 vCPUs (Intel Xeon).", "r²SCAN single point (10 atoms, 486 k-points): 53 s on 4 vCPUs (AMD EPYC).", "Together these used 19 vCPU-minutes."]}}